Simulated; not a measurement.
{"formula": "SrCaZnP2", "space_group": "Cmc2_1", "property": "infrared spectrum", "method": {"name": "r²SCAN, from the harmonic vibrations at Γ and the Born charges", "program": "dft", "known_error": "In our tests of r²SCAN on 200 measured infrared and Raman lines of 41 crystals, half of the frequencies were within 1.6% and nine in ten within 7%, soft ones worst, but no intensity was compared with a measurement."}, "notes": ["By symmetry, the optical modes are 5A2, seen in Raman spectra alone; and 9A1 + 4B1 + 9B2, seen in both Raman and infrared spectra.", "Only a few kinds of bond are examined in naming a mode's motion, so it may also stretch others.", "The lines are at their harmonic, transverse frequencies. Stability away from Γ wasn't calculated. Intensities are areas, averaged over directions and for a mole of the formula as it's written. A relative one has the largest as 100, and is null where symmetry forbids the line. Brackets give the direction of the field that is absorbed. Only the main shares of the kinetic energy are given."], "caution": "Some of these results are doubtful; see the notes after them.", "values": {"infrared_active_lines": 22, "strongest_line_cm-1": 295, "its_intensity_km_per_mol": 501, "total_intensity_km_per_mol": 2597, "highest_polar_longitudinal_frequency_cm-1": 349, "lines": [{"frequency_cm-1": 68, "symmetry": "A1 (∥ c)", "relative_intensity": 1, "raman_active": true, "kinetic_energy": "Zn 54%, Sr 35%"}, {"frequency_cm-1": 70, "symmetry": "B2 (∥ b)", "relative_intensity": 5, "raman_active": true, "kinetic_energy": "Zn 59%, P 17%"}, {"frequency_cm-1": 95, "symmetry": "A2", "relative_intensity": null, "raman_active": true, "kinetic_energy": "Sr 70%, Zn 23%"}, {"frequency_cm-1": 102, "symmetry": "A1 (∥ c)", "relative_intensity": 2, "raman_active": true, "kinetic_energy": "Zn 37%, Sr 30%, P 22%"}, {"frequency_cm-1": 106, "symmetry": "B1 (∥ a)", "relative_intensity": 0, "raman_active": true, "kinetic_energy": "Sr 55%, Zn 22%"}, {"frequency_cm-1": 113, "symmetry": "A2", "relative_intensity": null, "raman_active": true, "kinetic_energy": "Zn 55%, Sr 29%, P 17%"}, {"frequency_cm-1": 118, "symmetry": "A1 (∥ c)", "relative_intensity": 4, "raman_active": true, "kinetic_energy": "Sr 39%, Ca 30%, Zn 25%"}, {"frequency_cm-1": 127, "symmetry": "A1 (∥ c)", "relative_intensity": 1, "raman_active": true, "kinetic_energy": "Ca 43%, Sr 38%"}, {"frequency_cm-1": 128, "symmetry": "B2 (∥ b)", "relative_intensity": 5, "raman_active": true, "kinetic_energy": "Zn 43%, Sr 35%, P 15%"}, {"frequency_cm-1": 141, "symmetry": "A2", "relative_intensity": null, "raman_active": true, "kinetic_energy": "Ca 85%"}, {"frequency_cm-1": 152, "symmetry": "B2 (∥ b)", "relative_intensity": 3, "raman_active": true, "kinetic_energy": "Sr 40%, Ca 33%, Zn 22%"}, {"frequency_cm-1": 156, "symmetry": "B1 (∥ a)", "relative_intensity": 0, "raman_active": true, "kinetic_energy": "Ca 58%, Zn 31%"}, {"frequency_cm-1": 174, "symmetry": "B2 (∥ b)", "relative_intensity": 2, "raman_active": true, "kinetic_energy": "Sr 49%, Ca 44%"}, {"frequency_cm-1": 183, "symmetry": "A1 (∥ c)", "relative_intensity": 13, "raman_active": true, "kinetic_energy": "Ca 44%, P 31%, Zn 16%"}, {"frequency_cm-1": 196, "symmetry": "B2 (∥ b)", "relative_intensity": 28, "raman_active": true, "kinetic_energy": "P 54%, Sr 19%"}, {"frequency_cm-1": 207, "symmetry": "A1 (∥ c)", "relative_intensity": 2, "raman_active": true, "kinetic_energy": "P 51%, Ca 42%"}, {"frequency_cm-1": 214, "symmetry": "B2 (∥ b)", "relative_intensity": 69, "raman_active": true, "kinetic_energy": "P 67%, Ca 30%"}, {"frequency_cm-1": 219, "symmetry": "A2", "relative_intensity": null, "raman_active": true, "kinetic_energy": "P 87%"}, {"frequency_cm-1": 223, "symmetry": "B1 (∥ a)", "relative_intensity": 98, "raman_active": true, "kinetic_energy": "P 78%"}, {"frequency_cm-1": 228, "symmetry": "A1 (∥ c)", "relative_intensity": 83, "raman_active": true, "kinetic_energy": "P 81%"}, {"frequency_cm-1": 231, "symmetry": "B2 (∥ b)", "relative_intensity": 29, "raman_active": true, "kinetic_energy": "P 50%, Ca 43%"}, {"frequency_cm-1": 268, "symmetry": "A1 (∥ c)", "relative_intensity": 4, "raman_active": true, "kinetic_energy": "P 88%"}, {"frequency_cm-1": 272, "symmetry": "B2 (∥ b)", "relative_intensity": 16, "raman_active": true, "kinetic_energy": "P 71%, Zn 22%", "motion": "stretches Zn–P"}, {"frequency_cm-1": 295, "symmetry": "B1 (∥ a)", "relative_intensity": 100, "raman_active": true, "kinetic_energy": "P 76%, Zn 22%", "motion": "stretches Zn–P"}, {"frequency_cm-1": 297, "symmetry": "A1 (∥ c)", "relative_intensity": 49, "raman_active": true, "kinetic_energy": "P 76%, Zn 19%", "motion": "stretches Zn–P"}, {"frequency_cm-1": 298, "symmetry": "A2", "relative_intensity": null, "raman_active": true, "kinetic_energy": "P 76%, Zn 22%", "motion": "stretches Zn–P"}, {"frequency_cm-1": 310, "symmetry": "B2 (∥ b)", "relative_intensity": 3, "raman_active": true, "kinetic_energy": "P 91%", "motion": "stretches Zn–P"}]}, "structure": {"cell": {"a": 4.075, "b": 16.369, "c": 7.348}, "sites": [["Sr", "4a", 0, 0.0315, 0], ["Ca", "4a", 0, 0.2065, 0.33], ["Zn", "4a", 0, 0.3789, 0.1061], ["P", "4a", 0, 0.171, 0.7285], ["P", "4a", 0, 0.4235, 0.7988]], "relaxed_in": "r²SCAN", "starting_structure": "a calculated one, made by putting other elements into a structure from the Materials Project or the Crystallography Open Database and relaxing it with the learned potential PET-OMat"}, "ground_state": {"method": "r²SCAN", "program": "dft", "energy_above_hull_meV_per_atom": 62, "magnetic_order": "none"}, "notes_on_the_results": {"notes": ["The second strongest line, at 223 cm⁻¹, is 98% as strong as the strongest, so a small error could make them change places.", "The Born charges, as means over directions and each element's atoms, are 2.19 for Sr, 2.37 for Ca, 1.63 for Zn and −3.09 for P. A line's dipole needn't follow from the mean Born charges, since their principal values run from 1.49 to 3.25 for Ca, from 0.86 to 2.25 for Zn and from −3.69 to −2.43 for P.", "The remaining notes are on the crystal's structure and ground state.", "The crystal lies 62 meV per atom above another structure of this formula, one from OQMD in space group Cmc2_1 too but with its atoms arranged differently.", "At its size, the gap in r²SCAN is typically 20 to 40% too narrow, by our tests, and can be under half the real one."]}, "run_times": {"this_property": ["r²SCAN DFPT Γ-point phonons, permittivity and Born charges with their ground state (10 atoms, 120 k-points, 630-point k-mesh for the density and further k-points of its own for the field's response): 1.8 min on 16 vCPUs (AMD EPYC)."]}}